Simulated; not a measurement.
{"formula": "BaMnUO6", "space_group": "P312", "property": "refractive index and optical absorption", "method": {"name": "r²SCAN+U by independent particles, moved to HSE06's gap, without excitons, local fields, phonons or spin–orbit coupling", "program": "dft", "known_error": "We have no test on magnets, and in our tests on 54 other crystals with direct gaps over 1.2 eV, it missed the refractive index measured below the gap by 3% on average."}, "notes": ["Spin–orbit coupling, which is left out, narrows the band gap by an estimated 0.40 eV, and may move the onsets by as much. A solar cell's efficiency could be far from this one.", "The onsets share the error of HSE06's gap. In our tests on 44 magnetic insulators of 3d metals, HSE06 missed the measured gap, mostly an edge of absorption, by 0.7 eV on average, and was usually too wide.", "Coordinates of k are in the reciprocal axes of the conventional cell.", "The remaining notes are on the crystal's structure and ground state.", "In our tests on oxides, the gap in r²SCAN with a U missed measured ones by 0.5 eV on average, and was about as often too wide as too narrow.", "With spin–orbit coupling a gap in r²SCAN+U is usually too narrow, so it needn't be nearer the real one than the gap without.", "r²SCAN+U can choose the wrong magnetic order, or give one to a crystal that really has none."], "caution": "The crystal's structure or ground state is in some doubt; see the notes after the results.", "structure": {"cell": {"a": 5.351, "c": 5.737}, "sites": [["Ba", "1a", 0, 0, 0], ["Mn", "1d", "1/3", "2/3", 0.5], ["U", "1f", "2/3", "1/3", 0.5], ["O", "6l", 0.0229, 0.3901, 0.689]], "relaxed_in": "r²SCAN+U (U = 1.7 eV on Mn and 1 eV on uranium)", "starting_structure": "a calculated one from the Alexandria database"}, "values": {"refractive_index_at_long_wavelengths": 2.08, "electronic_permittivity": 4.31, "refractive_index_at_589_nm": 2.15, "refractive_index_at_589_nm_by_polarisation": {"across c": 2.22, "along c": 2.01}, "birefringence_at_long_wavelengths": 0.178, "birefringence_at_589_nm": 0.208, "abbe_number": 19, "onset_of_direct_absorption_at_1_per_μm_eV": 3.65, "onset_above_band_gap_eV": 0.08, "onset_of_direct_absorption_at_10_per_μm_eV": 4.44, "direct_absorption_at_589_nm_per_μm": 0, "efficiency_of_an_ideal_solar_cell_0.5_μm_thick_by_direct_absorption_percent": 0.7}, "ground_state": {"method": "r²SCAN+U", "program": "dft", "energy_above_hull_meV_per_atom": 57, "magnetic_order": "ferromagnetic", "kind_of_order_is_decided_in_this_method": false}, "notes_on_the_results": {"notes": ["Every transition is moved up by 1.25 eV, which makes the least direct gap 3.64 eV, as in HSE06. The band gap in HSE06 is 3.57 eV, and without a phonon or the flip of a spin nothing is absorbed between the two.", "The transition across r²SCAN+U's least direct gap, at a point near k = (0, 0, 0.43), is weak: its Kane energy 2|p|²/m is 0.17 eV, as a mean over polarisations (0.16 across c and 0.18 along c). That is summed over the 2 transitions within about 0.03 eV of the lowest. The first transition at that point whose mean Kane energy is 1 eV or more lies 1.60 eV higher.", "The polarisations' onsets lie close together: their spread, from where one reaches 1 per μm to where all do, is 0.01 eV.", "Up to 11 eV, the mean ε₂, smoothed by 0.1 eV, has peaks of 6.0 at 5.3 eV, 4.9 at 6.8 eV and 3.5 at 9.7 eV.", "In a magnet one shift for all transitions is crude, and those within an ion's own shell, which colour many such crystals, are missing. If p, d or f levels of uranium form a band edge, spin–orbit coupling mixes them, which can brighten a weak or forbidden transition, though not one that parity forbids. r²SCAN+U misplaces the f levels of uranium, so the transitions from or to them are unreliable.", "The remaining notes are on the crystal's structure and ground state.", "The magnetic order is undecided, since the lowest states are too close to rank with confidence.", "The gap depends on the order: in r²SCAN+U and on the same k-points, another state, with opposed spins and no net moment, has a gap that is 0.08 eV wider."]}, "run_times": {"this_property": ["HSE06 single point with band energies (9 atoms, 4×4×4 k-mesh, bands at 4 k-points, spin-polarised): 79 s on 16 vCPUs (Intel Xeon).", "r²SCAN+U single point with independent-particle optics, 2 runs (9 atoms, 392 k-points, spin-polarised): 2.2 min (1 k-point for the optics, 36 empty bands) and 21 min (52 empty bands, k·p interpolation between the k-points) on 4 vCPUs (Intel Xeon).", "Together these used 1.9 vCPU-hours."]}}